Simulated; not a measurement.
{"material": "amorphous B₁O₁.₀₉N₀.₂₇ on GaN", "family": "amorphous insulators on GaN and silicon carbide", "design": {"channel": "GaN", "host": "B", "guest": null, "share": 0.2, "nitrogen": 0.2}, "what": "one periodic stack of amorphous B₁O₁.₀₉N₀.₂₇ and GaN(0001), with two interfaces", "formula": "Ga120B60H18N138O72", "method": "Quenched from the melt with the learned potential PET-MAD, and partly relaxed in r²SCAN with the channel's inner planes held. The barriers use this stack's line-up, HSE06 edges for the channel, and dielectric-dependent PBE0 edges for the vibrating glass. The channel is two mirrored halves, whose backs are capped with hydrogen and face each other across a gap.", "check_against_measurements": {"summary": "Barriers for holes were compared with 18 photoemission values from three groups, mostly of simple oxides on GaN. A change of insulator within one group's values was 0.63 eV off, against 1.03 eV for predicting no change, but among the metal oxides alone it was hardly better than predicting no change. Barriers for electrons failed the same check (1.6 eV off, no better than no change), and oxynitrides, the interface's own dipole and the other properties are unchecked.", "properties": {"barrier for holes": {"bar": "missed, with an error in a change of 0.63 eV, where 0.5 was allowed and predicting no change gives 1.03", "least_change_taken_as_resolved": "0.65 eV"}}, "failed": {"barrier for electrons": "an error in a change of 1.63 eV, against a bar of 0.50 and 1.60 for predicting no change"}}, "known_limit": "Against 12 measured cases on GaN and SiC, ten of this method's conduction edges were within about 0.8 eV, as often high as low. MgO's was about 3 eV too low, and that of an oxide of Al and Ti 1.5 eV too high. So a change in the barrier for electrons between insulators was no better than predicting none.", "caveats": ["By our own rule, a cell is partly crystallised if its cations' strongest Bragg peak is over half a perfect crystal's. Glassy ones have 0.15 to 0.4 of it, and some lie between.", "The hybrid's gaps of these glasses can miss those of real films by about 2 eV either way. Silica's is 9.9 eV against a measured 8.9 (Afanas'ev and Stesmans, 2000), and MgO's barriers on GaN are 2.3 eV for holes and 0.1 for electrons, against a measured 1.2 and 2.8 (Supardan and colleagues, 2019)."], "quench_ps": 13.8, "partly_crystallised": false, "strongest_bragg_peak_of_the_cations": 0.111, "barriers_ev": {"electrons": 3.829, "holes": 1.386}, "r2scan_gap_at_one_k_point_ev": 1.674, "largest_force_left_ev_angstrom": 0.095, "structure_from_learned_potential": {"lattice_angstrom": [[9.567, 5.524, 0.0], [-9.567, 5.524, 0.0], [0.0, 0.0, 50.058]], "sites_fractional": [["Ga", 0.9934, 0.5028, 0.5605], ["Ga", 0.1637, 0.8341, 0.559], ["Ga", 0.9949, 0.9932, 0.5617], ["Ga", 0.1631, 0.3316, 0.5608], ["Ga", 0.3301, 0.6754, 0.5628], ["Ga", 0.3349, 0.1717, 0.5601], ["Ga", 0.4989, 0.4964, 0.5603], ["Ga", 0.6606, 0.8193, 0.5619], ["Ga", 0.5001, 1.0, 0.5529], ["Ga", 0.6608, 0.33, 0.5594], ["Ga", 0.8349, 0.6676, 0.5566], ["Ga", 0.8313, 0.1654, 0.5603], ["N", 0.1623, 0.6659, 0.5475], ["N", 0.3339, 0.0031, 0.5471], ["N", 0.1614, 0.1626, 0.5486], ["N", 0.3306, 0.5044, 0.5494], ["N", 0.5005, 0.8321, 0.5478], ["N", 0.4995, 0.3323, 0.5459], ["N", 0.666, 0.6621, 0.5462], ["N", 0.8268, 0.9948, 0.5495], ["N", 0.6664, 0.166, 0.5462], ["N", 0.827, 0.4963, 0.5467], ["N", 0.0011, 0.8349, 0.5459], ["N", 0.9966, 0.3356, 0.5483], ["Ga", 0.1662, 0.666, 0.5087], ["Ga", 0.332, 0.001, 0.5077], ["Ga", 0.1655, 0.1658, 0.5092], ["Ga", 0.3329, 0.5007, 0.5096], ["Ga", 0.5002, 0.8307, 0.5081], ["Ga", 0.5003, 0.3337, 0.5079], ["Ga", 0.6661, 0.6658, 0.508], ["Ga", 0.8323, 0.9988, 0.5096], ["Ga", 0.6684, 0.1683, 0.5073], ["Ga", 0.8327, 0.4993, 0.508], ["Ga", 0.0005, 0.8343, 0.5077], ["Ga", 0.0, 0.3342, 0.509], ["N", 0.0, 0.5, 0.4958], ["N", 0.1667, 0.8333, 0.4958], ["N", 0.0, 0.0, 0.4958], ["N", 0.1667, 0.3333, 0.4958], ["N", 0.3333, 0.6667, 0.4958], ["N", 0.3333, 0.1667, 0.4958], ["N", 0.5, 0.5, 0.4958], ["N", 0.6667, 0.8333, 0.4958], ["N", 0.5, 0.0, 0.4958], ["N", 0.6667, 0.3333, 0.4958], ["N", 0.8333, 0.6667, 0.4958], ["N", 0.8333, 0.1667, 0.4958], ["Ga", 0.0, 0.5, 0.4567], ["Ga", 0.1667, 0.8333, 0.4567], ["Ga", 0.0, 0.0, 0.4567], ["Ga", 0.1667, 0.3333, 0.4567], ["Ga", 0.3333, 0.6667, 0.4567], ["Ga", 0.3333, 0.1667, 0.4567], ["Ga", 0.5, 0.5, 0.4567], ["Ga", 0.6667, 0.8333, 0.4567], ["Ga", 0.5, 0.0, 0.4567], ["Ga", 0.6667, 0.3333, 0.4567], ["Ga", 0.8333, 0.6667, 0.4567], ["Ga", 0.8333, 0.1667, 0.4567], ["N", 0.1667, 0.6667, 0.4439], ["N", 0.3333, 1.0, 0.4439], ["N", 0.1667, 0.1667, 0.4439], ["N", 0.3333, 0.5, 0.4439], ["N", 0.5, 0.8333, 0.4439], ["N", 0.5, 0.3333, 0.4439], ["N", 0.6667, 0.6667, 0.4439], ["N", 0.8333, 1.0, 0.4439], ["N", 0.6667, 0.1667, 0.4439], ["N", 0.8333, 0.5, 0.4439], ["N", 0.0, 0.8333, 0.4439], ["N", 1.0, 0.3333, 0.4439], ["Ga", 0.1667, 0.6667, 0.4048], ["Ga", 0.3333, 1.0, 0.4048], ["Ga", 0.1667, 0.1667, 0.4048], ["Ga", 0.3333, 0.5, 0.4048], ["Ga", 0.5, 0.8333, 0.4048], ["Ga", 0.5, 0.3333, 0.4048], ["Ga", 0.6667, 0.6667, 0.4048], ["Ga", 0.8333, 1.0, 0.4048], ["Ga", 0.6667, 0.1667, 0.4048], ["Ga", 0.8333, 0.5, 0.4048], ["Ga", 0.0, 0.8333, 0.4048], ["Ga", 1.0, 0.3333, 0.4048], ["N", 0.0, 0.5, 0.3921], ["N", 0.1667, 0.8333, 0.3921], ["N", 0.0, 0.0, 0.3921], ["N", 0.1667, 0.3333, 0.3921], ["N", 0.3333, 0.6667, 0.3921], ["N", 0.3333, 0.1667, 0.3921], ["N", 0.5, 0.5, 0.3921], ["N", 0.6667, 0.8333, 0.3921], ["N", 0.5, 0.0, 0.3921], ["N", 0.6667, 0.3333, 0.3921], ["N", 0.8333, 0.6667, 0.3921], ["N", 0.8333, 0.1667, 0.3921], ["Ga", 0.0, 0.5, 0.353], ["Ga", 0.1667, 0.8333, 0.353], ["Ga", 0.0, 0.0, 0.353], ["Ga", 0.1667, 0.3333, 0.353], ["Ga", 0.3333, 0.6667, 0.353], ["Ga", 0.3333, 0.1667, 0.353], ["Ga", 0.5, 0.5, 0.353], ["Ga", 0.6667, 0.8333, 0.353], ["Ga", 0.5, 0.0, 0.353], ["Ga", 0.6667, 0.3333, 0.353], ["Ga", 0.8333, 0.6667, 0.353], ["Ga", 0.8333, 0.1667, 0.353], ["N", 0.1667, 0.6667, 0.3402], ["N", 0.3333, 1.0, 0.3402], ["N", 0.1667, 0.1667, 0.3402], ["N", 0.3333, 0.5, 0.3402], ["N", 0.5, 0.8333, 0.3402], ["N", 0.5, 0.3333, 0.3402], ["N", 0.6667, 0.6667, 0.3402], ["N", 0.8333, 1.0, 0.3402], ["N", 0.6667, 0.1667, 0.3402], ["N", 0.8333, 0.5, 0.3402], ["N", 0.0, 0.8333, 0.3402], ["N", 1.0, 0.3333, 0.3402], ["H", 0.3333, 1.0, 0.3198], ["H", 0.1667, 0.1667, 0.3198], ["H", 0.3333, 0.5, 0.3198], ["H", 0.5, 0.8333, 0.3198], ["H", 0.6667, 0.6667, 0.3198], ["H", 0.6667, 0.1667, 0.3198], ["H", 0.8333, 0.5, 0.3198], ["H", 0.0, 0.8333, 0.3198], ["H", 1.0, 0.3333, 0.3198], ["Ga", 0.0187, 0.5023, 0.9995], ["Ga", 0.1635, 0.8343, 0.0034], ["Ga", 0.9975, 0.9988, 0.0009], ["Ga", 0.1752, 0.3377, 0.0003], ["Ga", 0.3144, 0.6541, 0.0007], ["Ga", 0.3315, 0.1657, 0.9997], ["Ga", 0.4964, 0.4987, 0.0008], ["Ga", 0.6636, 0.8273, 0.0012], ["Ga", 0.4908, 0.9886, 0.0003], ["Ga", 0.6609, 0.3246, 0.9978], ["Ga", 0.8429, 0.6643, 0.9998], ["Ga", 0.8394, 0.1684, 0.9996], ["N", 0.1637, 0.6725, 0.0161], ["N", 0.3343, 0.0036, 0.0146], ["N", 0.1633, 0.1609, 0.0127], ["N", 0.3356, 0.5017, 0.0148], ["N", 0.4932, 0.8222, 0.0119], ["N", 0.4987, 0.3322, 0.0118], ["N", 0.6714, 0.6623, 0.012], ["N", 0.8293, 0.9962, 0.0119], ["N", 0.6653, 0.159, 0.0107], ["N", 0.836, 0.4901, 0.0099], ["N", 0.9958, 0.8355, 0.0144], ["N", 0.0043, 0.3308, 0.0135], ["Ga", 0.1664, 0.6672, 0.0535], ["Ga", 0.3336, 0.0009, 0.0526], ["Ga", 0.1666, 0.1659, 0.0519], ["Ga", 0.3335, 0.5003, 0.0527], ["Ga", 0.4983, 0.8314, 0.0516], ["Ga", 0.4997, 0.3329, 0.0515], ["Ga", 0.6676, 0.6656, 0.0516], ["Ga", 0.8331, 0.9999, 0.0519], ["Ga", 0.6665, 0.1657, 0.051], ["Ga", 0.8341, 0.4982, 0.0507], ["Ga", 0.9994, 0.8338, 0.0527], ["Ga", 0.0011, 0.3335, 0.052], ["N", 0.0, 0.5, 0.0647], ["N", 0.1667, 0.8333, 0.0647], ["N", 0.0, 0.0, 0.0647], ["N", 0.1667, 0.3333, 0.0647], ["N", 0.3333, 0.6667, 0.0647], ["N", 0.3333, 0.1667, 0.0647], ["N", 0.5, 0.5, 0.0647], ["N", 0.6667, 0.8333, 0.0647], ["N", 0.5, 0.0, 0.0647], ["N", 0.6667, 0.3333, 0.0647], ["N", 0.8333, 0.6667, 0.0647], ["N", 0.8333, 0.1667, 0.0647], ["Ga", 0.0, 0.5, 0.1038], ["Ga", 0.1667, 0.8333, 0.1038], ["Ga", 0.0, 0.0, 0.1038], ["Ga", 0.1667, 0.3333, 0.1038], ["Ga", 0.3333, 0.6667, 0.1038], ["Ga", 0.3333, 0.1667, 0.1038], ["Ga", 0.5, 0.5, 0.1038], ["Ga", 0.6667, 0.8333, 0.1038], ["Ga", 0.5, 0.0, 0.1038], ["Ga", 0.6667, 0.3333, 0.1038], ["Ga", 0.8333, 0.6667, 0.1038], ["Ga", 0.8333, 0.1667, 0.1038], ["N", 0.1667, 0.6667, 0.1166], ["N", 0.3333, 1.0, 0.1166], ["N", 0.1667, 0.1667, 0.1166], ["N", 0.3333, 0.5, 0.1166], ["N", 0.5, 0.8333, 0.1166], ["N", 0.5, 0.3333, 0.1166], ["N", 0.6667, 0.6667, 0.1166], ["N", 0.8333, 1.0, 0.1166], ["N", 0.6667, 0.1667, 0.1166], ["N", 0.8333, 0.5, 0.1166], ["N", 0.0, 0.8333, 0.1166], ["N", 1.0, 0.3333, 0.1166], ["Ga", 0.1667, 0.6667, 0.1556], ["Ga", 0.3333, 1.0, 0.1556], ["Ga", 0.1667, 0.1667, 0.1556], ["Ga", 0.3333, 0.5, 0.1556], ["Ga", 0.5, 0.8333, 0.1556], ["Ga", 0.5, 0.3333, 0.1556], ["Ga", 0.6667, 0.6667, 0.1556], ["Ga", 0.8333, 1.0, 0.1556], ["Ga", 0.6667, 0.1667, 0.1556], ["Ga", 0.8333, 0.5, 0.1556], ["Ga", 0.0, 0.8333, 0.1556], ["Ga", 1.0, 0.3333, 0.1556], ["N", 0.0, 0.5, 0.1684], ["N", 0.1667, 0.8333, 0.1684], ["N", 0.0, 0.0, 0.1684], ["N", 0.1667, 0.3333, 0.1684], ["N", 0.3333, 0.6667, 0.1684], ["N", 0.3333, 0.1667, 0.1684], ["N", 0.5, 0.5, 0.1684], ["N", 0.6667, 0.8333, 0.1684], ["N", 0.5, 0.0, 0.1684], ["N", 0.6667, 0.3333, 0.1684], ["N", 0.8333, 0.6667, 0.1684], ["N", 0.8333, 0.1667, 0.1684], ["Ga", 0.0, 0.5, 0.2075], ["Ga", 0.1667, 0.8333, 0.2075], ["Ga", 0.0, 0.0, 0.2075], ["Ga", 0.1667, 0.3333, 0.2075], ["Ga", 0.3333, 0.6667, 0.2075], ["Ga", 0.3333, 0.1667, 0.2075], ["Ga", 0.5, 0.5, 0.2075], ["Ga", 0.6667, 0.8333, 0.2075], ["Ga", 0.5, 0.0, 0.2075], ["Ga", 0.6667, 0.3333, 0.2075], ["Ga", 0.8333, 0.6667, 0.2075], ["Ga", 0.8333, 0.1667, 0.2075], ["N", 0.1667, 0.6667, 0.2203], ["N", 0.3333, 1.0, 0.2203], ["N", 0.1667, 0.1667, 0.2203], ["N", 0.3333, 0.5, 0.2203], ["N", 0.5, 0.8333, 0.2203], ["N", 0.5, 0.3333, 0.2203], ["N", 0.6667, 0.6667, 0.2203], ["N", 0.8333, 1.0, 0.2203], ["N", 0.6667, 0.1667, 0.2203], ["N", 0.8333, 0.5, 0.2203], ["N", 0.0, 0.8333, 0.2203], ["N", 1.0, 0.3333, 0.2203], ["H", 0.3333, 1.0, 0.2407], ["H", 0.1667, 0.1667, 0.2407], ["H", 0.3333, 0.5, 0.2407], ["H", 0.5, 0.8333, 0.2407], ["H", 0.6667, 0.6667, 0.2407], ["H", 0.6667, 0.1667, 0.2407], ["H", 0.8333, 0.5, 0.2407], ["H", 0.0, 0.8333, 0.2407], ["H", 1.0, 0.3333, 0.2407], ["N", 0.1952, 0.6532, 0.9262], ["N", 0.5106, 0.4764, 0.5972], ["O", 0.4676, 0.569, 0.788], ["N", 0.1191, 0.7507, 0.8863], ["N", 0.3123, 0.9079, 0.9064], ["O", 0.6106, 0.2849, 0.962], ["O", 0.3668, 0.216, 0.5952], ["O", 0.9035, 0.2015, 0.9645], ["O", 0.7255, 0.8184, 0.8461], ["O", 0.1917, 0.8736, 0.5947], ["B", 0.3919, 0.6116, 0.7736], ["B", 0.027, 0.8058, 0.9548], ["O", 0.5564, 0.4978, 0.8229], ["B", 0.1798, 0.6058, 0.7671], ["B", 0.1147, 0.1773, 0.8723], ["B", 0.9103, 0.8174, 0.6096], ["O", 0.0333, 0.5489, 0.668], ["O", 0.3224, 0.7838, 0.6841], ["B", 0.6347, 0.9092, 0.7121], ["B", 0.7789, 0.6532, 0.6455], ["B", 0.2302, 0.8958, 0.8832], ["N", 0.476, 0.5317, 0.9619], ["O", 0.8613, 0.9601, 0.9184], ["O", 0.7765, 0.6536, 0.6742], ["O", 0.4237, 0.0193, 0.8321], ["O", 0.2036, 0.971, 0.8162], ["O", 0.4581, 0.0661, 0.785], ["O", 0.7837, 0.6879, 0.8157], ["B", 0.5018, 0.0972, 0.8109], ["N", 0.1704, 0.5362, 0.9734], ["O", 0.1303, 0.1819, 0.6483], ["B", 0.505, 0.6478, 0.7263], ["B", 0.3691, 0.7319, 0.6645], ["B", 0.157, 0.2988, 0.7024], ["B", 0.881, 0.7263, 0.6913], ["B", 0.5635, 0.2335, 0.6702], ["O", 0.9839, 0.036, 0.9588], ["O", 0.5084, 0.13, 0.925], ["B", 0.6123, 0.9285, 0.8845], ["B", 0.7688, 0.4105, 0.6454], ["N", 0.6267, 0.7786, 0.7193], ["O", 0.8804, 0.6896, 0.5944], ["O", 0.4547, 0.5346, 0.7103], ["O", 0.2628, 0.3133, 0.97], ["O", 0.5014, 0.3605, 0.7224], ["O", 0.3684, 0.9423, 0.6277], ["B", 0.1823, 0.5943, 0.949], ["B", 0.5024, 0.1814, 0.9492], ["O", 0.7432, 0.4611, 0.81], ["O", 0.1898, 0.2875, 0.8883], ["B", 0.5021, 0.5791, 0.8144], ["N", 0.6319, 0.6308, 0.6369], ["N", 0.0286, 0.1759, 0.6923], ["B", 0.391, 0.8639, 0.7061], ["B", 0.5124, 0.1744, 0.7665], ["B", 0.9821, 0.1636, 0.951], ["O", 0.2847, 0.5227, 0.6097], ["O", 0.9991, 0.715, 0.6931], ["O", 0.5344, 0.9418, 0.7079], ["O", 0.6904, 0.3578, 0.6678], ["B", 0.0262, 0.1706, 0.6634], ["B", 0.6591, 0.329, 0.8008], ["O", 0.3623, 0.1122, 0.9616], ["N", 0.8129, 0.5395, 0.6332], ["O", 0.6733, 0.3009, 0.5956], ["B", 0.1087, 0.4868, 0.7243], ["O", 0.6455, 0.7961, 0.9624], ["N", 0.1497, 0.7162, 0.7634], ["B", 0.8867, 0.5773, 0.6081], ["O", 0.3122, 0.8659, 0.726], ["O", 0.3643, 0.3228, 0.6348], ["N", 0.9653, 0.9129, 0.8304], ["O", 0.6238, 0.2168, 0.8172], ["N", 0.9872, 0.0448, 0.876], ["B", 0.892, 0.129, 0.7037], ["O", 0.1166, 0.2972, 0.5967], ["B", 0.5846, 0.7675, 0.8482], ["B", 0.4111, 0.3953, 0.7125], ["B", 0.5611, 0.6676, 0.9585], ["O", 0.9099, 0.1725, 0.6512], ["O", 0.5116, 0.1557, 0.6476], ["B", 0.8653, 0.9975, 0.8921], ["O", 0.8859, 0.7923, 0.6358], ["O", 0.2665, 0.0753, 0.6444], ["O", 0.873, 0.8171, 0.7092], ["B", 0.4587, 0.003, 0.9121], ["B", 0.5259, 0.248, 0.7198], ["N", 0.1627, 0.8663, 0.9663], ["B", 0.0222, 0.0276, 0.8487], ["O", 0.701, 0.3249, 0.7233], ["B", 0.5843, 0.6138, 0.6085], ["N", 0.326, 0.7506, 0.5984], ["O", 0.0048, 0.866, 0.9318], ["O", 0.5576, 0.9743, 0.9034], ["O", 0.0601, 0.2319, 0.929], ["B", 0.7575, 0.2591, 0.6056], ["O", 0.8649, 0.2383, 0.7117], ["O", 0.4901, 0.6713, 0.8308], ["O", 0.6139, 0.7346, 0.5952], ["O", 0.7537, 0.9994, 0.882], ["B", 0.0947, 0.8047, 0.7721], ["B", 0.2575, 0.1935, 0.6427], ["B", 0.3794, 0.0593, 0.6396], ["O", 0.0523, 0.5634, 0.7148], ["O", 0.2481, 0.9829, 0.8629], ["B", 0.6948, 0.5477, 0.8169], ["B", 0.2917, 0.8586, 0.6067], ["B", 0.3073, 0.9608, 0.9622], ["O", 0.9088, 0.6973, 0.9653], ["O", 0.606, 0.3076, 0.7755], ["B", 0.9825, 0.6865, 0.8781], ["N", 0.7862, 0.9918, 0.7078], ["O", 0.1513, 0.4175, 0.7079], ["B", 0.3428, 0.415, 0.9523], ["B", 0.0313, 0.613, 0.6916], ["O", 0.1498, 0.9075, 0.752], ["O", 0.2515, 0.6505, 0.6445], ["O", 0.4986, 0.1861, 0.6938], ["O", 0.0153, 0.8024, 0.7925], ["O", 0.2777, 0.2955, 0.7039], ["B", 0.2905, 0.9902, 0.8369], ["B", 0.8191, 0.8005, 0.8312], ["B", 0.9505, 0.9486, 0.9353], ["O", 0.8624, 0.635, 0.8699], ["O", 0.2817, 0.6176, 0.7844], ["N", 0.49, 0.7322, 0.6611], ["O", 0.9529, 0.937, 0.5967], ["B", 0.1822, 0.3061, 0.9152], ["O", 0.8099, 0.1814, 0.5965], ["O", 0.476, 0.1485, 0.7407], ["O", 0.8098, 0.3086, 0.6334], ["B", 0.114, 0.533, 0.6502], ["O", 0.4088, 0.9267, 0.9663], ["B", 0.1572, 0.4019, 0.6138], ["B", 0.2127, 0.8317, 0.7442], ["B", 0.7774, 0.2775, 0.7172], ["B", 0.7742, 0.8525, 0.7117], ["B", 0.9293, 0.2897, 0.6395], ["B", 0.5628, 0.6807, 0.6508], ["B", 0.4191, 0.3395, 0.6088], ["B", 0.2979, 0.6476, 0.6166], ["O", 0.1257, 0.4865, 0.7512], ["O", 0.9592, 0.5232, 0.5966], ["O", 0.1451, 0.1593, 0.8459], ["N", 0.0702, 0.4088, 0.6354], ["O", 0.5338, 0.8193, 0.8675], ["O", 0.4249, 0.6479, 0.7473], ["B", 0.0611, 0.8968, 0.813], ["O", 0.3061, 0.4061, 0.9262], ["B", 0.2097, 0.7546, 0.9091]]}, "structure_after_r2scan": {"lattice_angstrom": [[9.567, 5.524, 0.0], [-9.567, 5.524, 0.0], [0.0, 0.0, 50.058]], "sites_fractional": [["Ga", 0.9958, 0.5034, 0.5604], ["Ga", 0.1657, 0.8352, 0.5596], ["Ga", 0.9968, 0.9943, 0.5617], ["Ga", 0.1647, 0.3338, 0.5619], ["Ga", 0.3318, 0.6768, 0.5637], ["Ga", 0.3366, 0.1731, 0.5609], ["Ga", 0.5019, 0.4978, 0.5611], ["Ga", 0.6622, 0.8199, 0.5624], ["Ga", 0.5015, 0.0008, 0.5537], ["Ga", 0.6631, 0.3307, 0.5602], ["Ga", 0.8371, 0.6685, 0.5572], ["Ga", 0.8326, 0.1656, 0.5606], ["N", 0.1651, 0.6674, 0.5477], ["N", 0.3354, 0.0046, 0.5473], ["N", 0.1632, 0.165, 0.549], ["N", 0.3331, 0.5058, 0.5499], ["N", 0.502, 0.8326, 0.5481], ["N", 0.5017, 0.3333, 0.5463], ["N", 0.6685, 0.6633, 0.5464], ["N", 0.8281, 0.9951, 0.5495], ["N", 0.6678, 0.1667, 0.5464], ["N", 0.8287, 0.4972, 0.5468], ["N", 0.0031, 0.8356, 0.546], ["N", 0.9983, 0.3357, 0.5483], ["Ga", 0.1667, 0.6663, 0.509], ["Ga", 0.3322, 0.0013, 0.508], ["Ga", 0.1658, 0.1664, 0.5095], ["Ga", 0.3331, 0.5009, 0.5101], ["Ga", 0.5003, 0.8308, 0.5085], ["Ga", 0.5006, 0.3338, 0.5084], ["Ga", 0.6664, 0.6658, 0.5083], ["Ga", 0.8323, 0.9987, 0.5097], ["Ga", 0.6685, 0.1685, 0.5077], ["Ga", 0.8327, 0.4994, 0.5083], ["Ga", 0.0007, 0.8343, 0.5079], ["Ga", 0.0004, 0.3342, 0.5092], ["N", 0.0, 0.5, 0.4958], ["N", 0.1667, 0.8333, 0.4958], ["N", 0.0, 0.0, 0.4958], ["N", 0.1667, 0.3333, 0.4958], ["N", 0.3333, 0.6667, 0.4958], ["N", 0.3333, 0.1667, 0.4958], ["N", 0.5, 0.5, 0.4958], ["N", 0.6667, 0.8333, 0.4958], ["N", 0.5, 0.0, 0.4958], ["N", 0.6667, 0.3333, 0.4958], ["N", 0.8333, 0.6667, 0.4958], ["N", 0.8333, 0.1667, 0.4958], ["Ga", 0.0, 0.5, 0.4567], ["Ga", 0.1667, 0.8333, 0.4567], ["Ga", 0.0, 0.0, 0.4567], ["Ga", 0.1667, 0.3333, 0.4567], ["Ga", 0.3333, 0.6667, 0.4567], ["Ga", 0.3333, 0.1667, 0.4567], ["Ga", 0.5, 0.5, 0.4567], ["Ga", 0.6667, 0.8333, 0.4567], ["Ga", 0.5, 0.0, 0.4567], ["Ga", 0.6667, 0.3333, 0.4567], ["Ga", 0.8333, 0.6667, 0.4567], ["Ga", 0.8333, 0.1667, 0.4567], ["N", 0.1667, 0.6667, 0.4439], ["N", 0.3333, 1.0, 0.4439], ["N", 0.1667, 0.1667, 0.4439], ["N", 0.3333, 0.5, 0.4439], ["N", 0.5, 0.8333, 0.4439], ["N", 0.5, 0.3333, 0.4439], ["N", 0.6667, 0.6667, 0.4439], ["N", 0.8333, 1.0, 0.4439], ["N", 0.6667, 0.1667, 0.4439], ["N", 0.8333, 0.5, 0.4439], ["N", 0.0, 0.8333, 0.4439], ["N", 1.0, 0.3333, 0.4439], ["Ga", 0.1667, 0.6667, 0.4048], ["Ga", 0.3333, 1.0, 0.4048], ["Ga", 0.1667, 0.1667, 0.4048], ["Ga", 0.3333, 0.5, 0.4048], ["Ga", 0.5, 0.8333, 0.4048], ["Ga", 0.5, 0.3333, 0.4048], ["Ga", 0.6667, 0.6667, 0.4048], ["Ga", 0.8333, 1.0, 0.4048], ["Ga", 0.6667, 0.1667, 0.4048], ["Ga", 0.8333, 0.5, 0.4048], ["Ga", 0.0, 0.8333, 0.4048], ["Ga", 1.0, 0.3333, 0.4048], ["N", 0.0, 0.5, 0.3921], ["N", 0.1667, 0.8333, 0.3921], ["N", 0.0, 0.0, 0.3921], ["N", 0.1667, 0.3333, 0.3921], ["N", 0.3333, 0.6667, 0.3921], ["N", 0.3333, 0.1667, 0.3921], ["N", 0.5, 0.5, 0.3921], ["N", 0.6667, 0.8333, 0.3921], ["N", 0.5, 0.0, 0.3921], ["N", 0.6667, 0.3333, 0.3921], ["N", 0.8333, 0.6667, 0.3921], ["N", 0.8333, 0.1667, 0.3921], ["Ga", 0.0, 0.5, 0.353], ["Ga", 0.1667, 0.8333, 0.353], ["Ga", 0.0, 0.0, 0.353], ["Ga", 0.1667, 0.3333, 0.353], ["Ga", 0.3333, 0.6667, 0.353], ["Ga", 0.3333, 0.1667, 0.353], ["Ga", 0.5, 0.5, 0.353], ["Ga", 0.6667, 0.8333, 0.353], ["Ga", 0.5, 0.0, 0.353], ["Ga", 0.6667, 0.3333, 0.353], ["Ga", 0.8333, 0.6667, 0.353], ["Ga", 0.8333, 0.1667, 0.353], ["N", 0.1667, 0.6667, 0.3402], ["N", 0.3333, 1.0, 0.3402], ["N", 0.1667, 0.1667, 0.3402], ["N", 0.3333, 0.5, 0.3402], ["N", 0.5, 0.8333, 0.3402], ["N", 0.5, 0.3333, 0.3402], ["N", 0.6667, 0.6667, 0.3402], ["N", 0.8333, 1.0, 0.3402], ["N", 0.6667, 0.1667, 0.3402], ["N", 0.8333, 0.5, 0.3402], ["N", 0.0, 0.8333, 0.3402], ["N", 1.0, 0.3333, 0.3402], ["H", 0.3333, 1.0, 0.3198], ["H", 0.1667, 0.1667, 0.3198], ["H", 0.3333, 0.5, 0.3198], ["H", 0.5, 0.8333, 0.3198], ["H", 0.6667, 0.6667, 0.3198], ["H", 0.6667, 0.1667, 0.3198], ["H", 0.8333, 0.5, 0.3198], ["H", 0.0, 0.8333, 0.3198], ["H", 1.0, 0.3333, 0.3198], ["Ga", 0.0208, 0.5058, 0.9986], ["Ga", 0.1644, 0.837, 0.0029], ["Ga", 0.999, 0.0016, 0.0003], ["Ga", 0.1768, 0.3389, 0.0004], ["Ga", 0.3147, 0.6573, 1.0], ["Ga", 0.3332, 0.1693, 0.9992], ["Ga", 0.4983, 0.5019, 0.0009], ["Ga", 0.6656, 0.8303, 0.0011], ["Ga", 0.4912, 0.9913, 0.9998], ["Ga", 0.6621, 0.3282, 0.9978], ["Ga", 0.8441, 0.6673, 0.9996], ["Ga", 0.8402, 0.1717, 0.9994], ["N", 0.1643, 0.6751, 0.016], ["N", 0.3351, 0.0061, 0.0144], ["N", 0.1645, 0.1628, 0.0127], ["N", 0.3363, 0.5047, 0.0147], ["N", 0.4947, 0.8252, 0.0115], ["N", 0.4996, 0.335, 0.0121], ["N", 0.6729, 0.6654, 0.0122], ["N", 0.8311, 0.9992, 0.0118], ["N", 0.6659, 0.1616, 0.0107], ["N", 0.8375, 0.4931, 0.0098], ["N", 0.9972, 0.8385, 0.0143], ["N", 0.0066, 0.3344, 0.0132], ["Ga", 0.1663, 0.6674, 0.0533], ["Ga", 0.3336, 0.001, 0.0524], ["Ga", 0.1667, 0.1659, 0.0518], ["Ga", 0.3335, 0.5008, 0.0526], ["Ga", 0.498, 0.8316, 0.0513], ["Ga", 0.4996, 0.3331, 0.0515], ["Ga", 0.6678, 0.666, 0.0516], ["Ga", 0.8335, 0.0003, 0.0517], ["Ga", 0.6664, 0.1659, 0.0508], ["Ga", 0.8346, 0.4986, 0.0504], ["Ga", 0.9996, 0.8342, 0.0525], ["Ga", 0.0014, 0.3342, 0.0518], ["N", 0.0, 0.5, 0.0647], ["N", 0.1667, 0.8333, 0.0647], ["N", 0.0, 0.0, 0.0647], ["N", 0.1667, 0.3333, 0.0647], ["N", 0.3333, 0.6667, 0.0647], ["N", 0.3333, 0.1667, 0.0647], ["N", 0.5, 0.5, 0.0647], ["N", 0.6667, 0.8333, 0.0647], ["N", 0.5, 0.0, 0.0647], ["N", 0.6667, 0.3333, 0.0647], ["N", 0.8333, 0.6667, 0.0647], ["N", 0.8333, 0.1667, 0.0647], ["Ga", 0.0, 0.5, 0.1038], ["Ga", 0.1667, 0.8333, 0.1038], ["Ga", 0.0, 0.0, 0.1038], ["Ga", 0.1667, 0.3333, 0.1038], ["Ga", 0.3333, 0.6667, 0.1038], ["Ga", 0.3333, 0.1667, 0.1038], ["Ga", 0.5, 0.5, 0.1038], ["Ga", 0.6667, 0.8333, 0.1038], ["Ga", 0.5, 0.0, 0.1038], ["Ga", 0.6667, 0.3333, 0.1038], ["Ga", 0.8333, 0.6667, 0.1038], ["Ga", 0.8333, 0.1667, 0.1038], ["N", 0.1667, 0.6667, 0.1166], ["N", 0.3333, 1.0, 0.1166], ["N", 0.1667, 0.1667, 0.1166], ["N", 0.3333, 0.5, 0.1166], ["N", 0.5, 0.8333, 0.1166], ["N", 0.5, 0.3333, 0.1166], ["N", 0.6667, 0.6667, 0.1166], ["N", 0.8333, 1.0, 0.1166], ["N", 0.6667, 0.1667, 0.1166], ["N", 0.8333, 0.5, 0.1166], ["N", 0.0, 0.8333, 0.1166], ["N", 1.0, 0.3333, 0.1166], ["Ga", 0.1667, 0.6667, 0.1556], ["Ga", 0.3333, 1.0, 0.1556], ["Ga", 0.1667, 0.1667, 0.1556], ["Ga", 0.3333, 0.5, 0.1556], ["Ga", 0.5, 0.8333, 0.1556], ["Ga", 0.5, 0.3333, 0.1556], ["Ga", 0.6667, 0.6667, 0.1556], ["Ga", 0.8333, 1.0, 0.1556], ["Ga", 0.6667, 0.1667, 0.1556], ["Ga", 0.8333, 0.5, 0.1556], ["Ga", 0.0, 0.8333, 0.1556], ["Ga", 1.0, 0.3333, 0.1556], ["N", 0.0, 0.5, 0.1684], ["N", 0.1667, 0.8333, 0.1684], ["N", 0.0, 0.0, 0.1684], ["N", 0.1667, 0.3333, 0.1684], ["N", 0.3333, 0.6667, 0.1684], ["N", 0.3333, 0.1667, 0.1684], ["N", 0.5, 0.5, 0.1684], ["N", 0.6667, 0.8333, 0.1684], ["N", 0.5, 0.0, 0.1684], ["N", 0.6667, 0.3333, 0.1684], ["N", 0.8333, 0.6667, 0.1684], ["N", 0.8333, 0.1667, 0.1684], ["Ga", 0.0, 0.5, 0.2075], ["Ga", 0.1667, 0.8333, 0.2075], ["Ga", 0.0, 0.0, 0.2075], ["Ga", 0.1667, 0.3333, 0.2075], ["Ga", 0.3333, 0.6667, 0.2075], ["Ga", 0.3333, 0.1667, 0.2075], ["Ga", 0.5, 0.5, 0.2075], ["Ga", 0.6667, 0.8333, 0.2075], ["Ga", 0.5, 0.0, 0.2075], ["Ga", 0.6667, 0.3333, 0.2075], ["Ga", 0.8333, 0.6667, 0.2075], ["Ga", 0.8333, 0.1667, 0.2075], ["N", 0.1667, 0.6667, 0.2203], ["N", 0.3333, 1.0, 0.2203], ["N", 0.1667, 0.1667, 0.2203], ["N", 0.3333, 0.5, 0.2203], ["N", 0.5, 0.8333, 0.2203], ["N", 0.5, 0.3333, 0.2203], ["N", 0.6667, 0.6667, 0.2203], ["N", 0.8333, 1.0, 0.2203], ["N", 0.6667, 0.1667, 0.2203], ["N", 0.8333, 0.5, 0.2203], ["N", 0.0, 0.8333, 0.2203], ["N", 1.0, 0.3333, 0.2203], ["H", 0.3333, 1.0, 0.2407], ["H", 0.1667, 0.1667, 0.2407], ["H", 0.3333, 0.5, 0.2407], ["H", 0.5, 0.8333, 0.2407], ["H", 0.6667, 0.6667, 0.2407], ["H", 0.6667, 0.1667, 0.2407], ["H", 0.8333, 0.5, 0.2407], ["H", 0.0, 0.8333, 0.2407], ["H", 1.0, 0.3333, 0.2407], ["N", 0.1987, 0.6627, 0.9247], ["N", 0.5203, 0.4788, 0.5979], ["O", 0.5006, 0.6386, 0.7853], ["N", 0.1191, 0.7658, 0.8865], ["N", 0.316, 0.9209, 0.906], ["O", 0.6113, 0.2926, 0.9623], ["O", 0.3685, 0.2189, 0.5959], ["O", 0.9012, 0.2055, 0.9644], ["O", 0.7544, 0.8456, 0.85], ["O", 0.195, 0.8759, 0.5951], ["B", 0.4335, 0.6918, 0.7709], ["B", 0.026, 0.8113, 0.9545], ["O", 0.5855, 0.546, 0.8171], ["B", 0.2235, 0.6965, 0.7695], ["B", 0.1246, 0.2214, 0.8724], ["B", 0.921, 0.8227, 0.6098], ["O", 0.0559, 0.5608, 0.672], ["O", 0.3484, 0.7984, 0.6858], ["B", 0.6623, 0.9391, 0.7118], ["B", 0.7949, 0.6601, 0.6461], ["B", 0.2303, 0.9111, 0.8834], ["N", 0.4823, 0.5361, 0.9625], ["O", 0.8695, 0.973, 0.9167], ["O", 0.7984, 0.6598, 0.6746], ["O", 0.4377, 0.0624, 0.8351], ["O", 0.2249, 0.018, 0.8163], ["O", 0.4813, 0.1106, 0.7879], ["O", 0.8203, 0.7318, 0.8166], ["B", 0.5189, 0.1418, 0.8142], ["N", 0.1728, 0.5479, 0.9723], ["O", 0.1488, 0.1988, 0.6526], ["B", 0.5322, 0.6838, 0.7247], ["B", 0.3901, 0.7475, 0.6654], ["B", 0.1736, 0.3288, 0.7087], ["B", 0.9009, 0.7381, 0.6918], ["B", 0.5715, 0.2411, 0.6715], ["O", 0.987, 0.0453, 0.9579], ["O", 0.5102, 0.142, 0.9247], ["B", 0.6248, 0.9484, 0.8872], ["B", 0.7786, 0.4159, 0.6452], ["N", 0.6576, 0.8087, 0.7173], ["O", 0.8865, 0.693, 0.5944], ["O", 0.4809, 0.5641, 0.7109], ["O", 0.2677, 0.3195, 0.9703], ["O", 0.508, 0.3786, 0.7244], ["O", 0.3678, 0.9431, 0.629], ["B", 0.1848, 0.6066, 0.9478], ["B", 0.5037, 0.19, 0.9492], ["O", 0.7742, 0.5033, 0.8114], ["O", 0.1931, 0.3318, 0.8888], ["B", 0.5365, 0.6356, 0.8112], ["N", 0.6482, 0.6388, 0.6372], ["N", 0.0477, 0.2281, 0.6947], ["B", 0.4161, 0.8929, 0.7063], ["B", 0.5482, 0.2131, 0.7686], ["B", 0.983, 0.1722, 0.9507], ["O", 0.2991, 0.5325, 0.6116], ["O", 0.0079, 0.7135, 0.6986], ["O", 0.5586, 0.9687, 0.709], ["O", 0.6949, 0.3641, 0.6666], ["B", 0.0474, 0.1999, 0.6665], ["B", 0.6892, 0.3697, 0.803], ["O", 0.3637, 0.1184, 0.9616], ["N", 0.8281, 0.5471, 0.6335], ["O", 0.6794, 0.3027, 0.5962], ["B", 0.1341, 0.5115, 0.7354], ["O", 0.6546, 0.7997, 0.9625], ["N", 0.1789, 0.7946, 0.763], ["B", 0.8972, 0.5827, 0.6082], ["O", 0.3331, 0.9131, 0.7227], ["O", 0.3789, 0.3285, 0.636], ["N", 0.9878, 0.9614, 0.8304], ["O", 0.6386, 0.2624, 0.8211], ["N", 0.0001, 0.0875, 0.8759], ["B", 0.9108, 0.1657, 0.7067], ["O", 0.1236, 0.3105, 0.5979], ["B", 0.6139, 0.7981, 0.8501], ["B", 0.4284, 0.4237, 0.7131], ["B", 0.5699, 0.6714, 0.9583], ["O", 0.9284, 0.1896, 0.6528], ["O", 0.5154, 0.1499, 0.6505], ["B", 0.8767, 0.03, 0.8918], ["O", 0.9029, 0.7991, 0.636], ["O", 0.274, 0.082, 0.6466], ["O", 0.9018, 0.8495, 0.7048], ["B", 0.4613, 0.0124, 0.9126], ["B", 0.5422, 0.2744, 0.721], ["N", 0.1624, 0.8719, 0.9659], ["B", 0.041, 0.0729, 0.8491], ["O", 0.7283, 0.3716, 0.7214], ["B", 0.5937, 0.6163, 0.6093], ["N", 0.3317, 0.7557, 0.5992], ["O", 0.0023, 0.8703, 0.9317], ["O", 0.5596, 0.977, 0.907], ["O", 0.0625, 0.2459, 0.9293], ["B", 0.7643, 0.2607, 0.6063], ["O", 0.874, 0.2561, 0.7205], ["O", 0.5272, 0.7197, 0.83], ["O", 0.6148, 0.7341, 0.5955], ["O", 0.7645, 0.0377, 0.8837], ["B", 0.1224, 0.8859, 0.7679], ["B", 0.2703, 0.2034, 0.6453], ["B", 0.3831, 0.0601, 0.6417], ["O", 0.0787, 0.5686, 0.7186], ["O", 0.2437, 0.9974, 0.8632], ["B", 0.726, 0.5924, 0.8158], ["B", 0.2943, 0.8613, 0.6076], ["B", 0.3075, 0.9662, 0.9616], ["O", 0.9083, 0.7022, 0.9652], ["O", 0.6521, 0.344, 0.7766], ["B", 0.9832, 0.6996, 0.878], ["N", 0.8121, 0.0237, 0.7065], ["O", 0.168, 0.413, 0.7283], ["B", 0.3454, 0.426, 0.9532], ["B", 0.0496, 0.6183, 0.6962], ["O", 0.176, 0.9755, 0.7457], ["O", 0.2677, 0.664, 0.6461], ["O", 0.5126, 0.2075, 0.6957], ["O", 0.041, 0.896, 0.787], ["O", 0.2965, 0.3348, 0.7029], ["B", 0.3009, 0.0251, 0.8381], ["B", 0.8485, 0.8407, 0.8327], ["B", 0.9538, 0.9585, 0.9343], ["O", 0.8638, 0.65, 0.8697], ["O", 0.35, 0.7382, 0.7817], ["N", 0.5103, 0.7501, 0.6594], ["O", 0.9585, 0.9406, 0.5965], ["B", 0.1823, 0.3342, 0.9159], ["O", 0.8124, 0.1802, 0.5967], ["O", 0.5129, 0.1827, 0.7428], ["O", 0.8208, 0.3147, 0.6335], ["B", 0.1307, 0.5476, 0.6525], ["O", 0.4095, 0.9328, 0.9659], ["B", 0.1687, 0.4151, 0.6153], ["B", 0.2405, 0.8967, 0.7413], ["B", 0.7994, 0.314, 0.7209], ["B", 0.8029, 0.8841, 0.7086], ["B", 0.944, 0.3038, 0.6408], ["B", 0.5835, 0.697, 0.6502], ["B", 0.4273, 0.3426, 0.6097], ["B", 0.3122, 0.6579, 0.6183], ["O", 0.158, 0.5582, 0.7611], ["O", 0.9676, 0.5275, 0.5962], ["O", 0.163, 0.206, 0.8466], ["N", 0.0827, 0.4251, 0.6368], ["O", 0.5555, 0.8361, 0.8705], ["O", 0.4495, 0.6984, 0.7437], ["B", 0.0845, 0.9584, 0.8112], ["O", 0.3041, 0.4313, 0.928], ["B", 0.212, 0.7673, 0.9081]]}, "definitions": "The barrier for holes is the channel's valence edge less the insulator's, and that for electrons is the insulator's conduction edge less the channel's. By our own rule, the glass's valence edge passes over one filled level for every 20 anions, which in oxides usually puts it 0.2 to 0.7 eV under the highest, and with nitrogen can put it further. Its conduction edge passes over up to as many empty levels that are spread over fewer than ten atoms.", "run_times": ["r²SCAN and HSE06 on the channel's crystal (4 atoms): 11 s on 16 vCPUs (Intel Xeon).", "melt, quench and vibrations of the glass with PET-MAD, 6 runs (137 atoms): 1,628 to 3,449 s each on 4 vCPUs (AMD EPYC, Intel Xeon).", "r²SCAN relaxation of the glass in the DFT code, 6 runs (137 atoms): 357 to 791 s each on 16 vCPUs (AMD EPYC, Intel Xeon).", "levels of the glass in the DFT code, once with HSE06 and twice with dielectric-dependent PBE0, 6 runs (137 atoms): 206 to 301 s each on 16 vCPUs (AMD EPYC).", "melt and quench of the insulator on the channel with PET-MAD, 10 runs (318 atoms): 726 to 1,515 s each on 16 vCPUs (AMD EPYC, Intel Xeon).", "r²SCAN relaxation of the stack in the DFT code, 10 runs (408 atoms): 439 to 1,673 s each on 16 vCPUs (AMD EPYC, Intel Xeon)."]}